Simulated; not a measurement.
{"formula": "Ca2VN3", "space_group": "Cmce", "property": "elastic stiffness", "method": {"name": "r²SCAN, from the stresses under small strains with the atoms relaxed, at 0 K", "program": "dft", "known_error": "In our tests of r²SCAN on semiconductors and insulators without moments, the bulk modulus was typically 6% from the measured one (167 crystals), and the shear modulus 4%, mostly too high (57)."}, "notes": ["The remaining notes are on the crystal's structure and ground state.", "The gap in r²SCAN is typically 20 to 30% too narrow, by our tests."], "caution": "Some of these results are doubtful; see the notes after them.", "values": {"bulk_modulus_GPa": null, "shear_modulus_GPa": null, "young_modulus_GPa": null, "poisson_ratio": null, "elastically_stable": null, "elastic_constants_GPa": null, "density_g_per_cm3": 3.41}, "structure": {"cell": {"a": 5.542, "b": 10.52, "c": 11.567}, "sites": [["Ca", "8f", 0, 0.045, 0.1469], ["Ca", "8f", 0, 0.1364, 0.5775], ["V", "8f", 0, 0.2496, 0.8392], ["N", "8e", 0.25, 0.3038, 0.25], ["N", "8f", 0, 0.084, 0.3648], ["N", "8f", 0, 0.1581, 0.966]], "relaxed_in": "r²SCAN", "starting_structure": "a guess, made by putting other elements into another crystal's structure, and relaxing or resizing it with learned potentials"}, "ground_state": {"method": "r²SCAN", "program": "dft", "energy_above_hull_meV_per_atom": 9, "magnetic_order": "none"}, "notes_on_the_results": {"notes": ["A strain of about 1% moves atoms by up to 0.46 Å, and that cell ends about 8 meV per atom below the relaxed crystal. So the crystal is unstable, or only a small barrier keeps it from a lower structure, and there are no reliable elastic constants. Atoms of the site N1, counting that element's sites in the structure's order, move furthest, one of them roughly along b, under the strain ε₂ = −1%, ε₅ = +1.5% (x along a and y in the plane of a and b).", "A linear fit to the stresses all the same gives, in GPa, C₁₁ = 162, C₁₂ = 49.1, C₁₃ = 49.8, C₂₂ = 196, C₂₃ = 61.4, C₃₃ = 213, C₄₄ = 55.0, C₅₅ = −72.1, C₆₆ = −71.4 (atoms relaxed under strains of about 1%, x along a and y in the plane of a and b). By those the crystal would be mechanically unstable, but such a fit can't show that it is. These numbers may be far off, and don't count as results.", "That fit includes the lower structure's stress, so its numbers aren't this crystal's.", "The remaining notes are on the crystal's structure and ground state.", "The crystal lies 9 meV per atom above another structure of this formula, a measured one (COD 8100807) in space group C2/c."]}, "run_times": {"this_property": ["r²SCAN relaxation in a fixed cell for the elastic constants, 6 runs (24 atoms, 81 k-points): from 23 s (5 steps) to 37 s (6 steps) on 16 vCPUs (AMD EPYC), summing to 2.9 min."]}}